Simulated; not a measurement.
{"formula": "Ba2BiTaO6", "space_group": "C2/m", "property": "infrared spectrum", "method": {"name": "r²SCAN, from the harmonic vibrations at Γ and the Born charges", "program": "dft", "known_error": "In our tests of r²SCAN on 200 measured infrared and Raman lines of 41 crystals, half of the frequencies were within 1.6% and nine in ten within 7%, soft ones worst, but no intensity was compared with a measurement."}, "notes": ["By symmetry, the optical modes are 7Ag + 5Bg, seen in Raman spectra alone; and 6Au + 9Bu, seen in infrared spectra alone.", "The lines are at their harmonic, transverse frequencies. Stability away from Γ wasn't calculated. Intensities are areas, averaged over directions and for a mole of the formula as it's written. A relative one has the largest as 100, and is null where symmetry forbids the line. Brackets give the direction of the field that is absorbed. Only the main shares of the kinetic energy are given. A line with no motion named may still stretch bonds.", "The values leave out spin–orbit coupling.", "The remaining notes are on the crystal's structure and ground state.", "With spin–orbit coupling a gap in r²SCAN is usually too narrow, so it needn't be nearer the real one than the gap without."], "structure": {"cell": {"a": 10.462, "b": 6.046, "c": 6.11, "beta": 125.29}, "sites": [["Ba", "4i", 0.2488, 0, 0.7442], ["Bi", "2a", 0, 0, 0], ["Ta", "2d", 0, 0.5, 0.5], ["O", "4i", 0.2712, 0, 0.2073], ["O", "8j", 0.0347, 0.2678, 0.3073]], "relaxed_in": "r²SCAN", "starting_structure": "a calculated one from the Materials Project"}, "values": {"infrared_active_lines": 15, "strongest_line_cm-1": 87, "its_intensity_km_per_mol": 2324, "total_intensity_km_per_mol": 16123, "highest_polar_longitudinal_frequency_cm-1": 642, "lines": [{"frequency_cm-1": 56, "symmetry": "Bg", "relative_intensity": null, "raman_active": true, "kinetic_energy": "O 97%", "motion": "turns TaO₆ groups"}, {"frequency_cm-1": 60, "symmetry": "Bg", "relative_intensity": null, "raman_active": true, "kinetic_energy": "O 86%", "motion": "turns TaO₆ groups"}, {"frequency_cm-1": 83, "symmetry": "Au (∥ b)", "relative_intensity": 73, "raman_active": false, "kinetic_energy": "O 56%, Ba 34%"}, {"frequency_cm-1": 87, "symmetry": "Bu (⊥ b)", "relative_intensity": 100, "raman_active": false, "kinetic_energy": "O 53%, Bi 32%"}, {"frequency_cm-1": 99, "symmetry": "Bu (⊥ b)", "relative_intensity": 54, "raman_active": false, "kinetic_energy": "Bi 58%, O 23%"}, {"frequency_cm-1": 100, "symmetry": "Ag", "relative_intensity": null, "raman_active": true, "kinetic_energy": "Ba 99%"}, {"frequency_cm-1": 103, "symmetry": "Bg", "relative_intensity": null, "raman_active": true, "kinetic_energy": "Ba 82%, O 18%"}, {"frequency_cm-1": 104, "symmetry": "Bu (⊥ b)", "relative_intensity": 17, "raman_active": false, "kinetic_energy": "Ba 55%, Bi 27%"}, {"frequency_cm-1": 109, "symmetry": "Ag", "relative_intensity": null, "raman_active": true, "kinetic_energy": "Ba 97%"}, {"frequency_cm-1": 109, "symmetry": "Au (∥ b)", "relative_intensity": 30, "raman_active": false, "kinetic_energy": "Bi 58%, Ba 28%"}, {"frequency_cm-1": 119, "symmetry": "Bu (⊥ b)", "relative_intensity": 45, "raman_active": false, "kinetic_energy": "Ba 51%, O 31%, Ta 17%"}, {"frequency_cm-1": 177, "symmetry": "Au (∥ b)", "relative_intensity": 2, "raman_active": false, "kinetic_energy": "O 95%", "motion": "bends TaO₆ groups"}, {"frequency_cm-1": 181, "symmetry": "Au (∥ b)", "relative_intensity": 7, "raman_active": false, "kinetic_energy": "O 92%", "motion": "bends TaO₆ groups"}, {"frequency_cm-1": 183, "symmetry": "Ag", "relative_intensity": null, "raman_active": true, "kinetic_energy": "O 97%", "motion": "turns TaO₆ groups"}, {"frequency_cm-1": 222, "symmetry": "Bu (⊥ b)", "relative_intensity": 38, "raman_active": false, "kinetic_energy": "O 59%, Ta 32%", "motion": "bends TaO₆ groups"}, {"frequency_cm-1": 232, "symmetry": "Au (∥ b)", "relative_intensity": 43, "raman_active": false, "kinetic_energy": "Ta 58%, O 32%", "motion": "bends TaO₆ groups"}, {"frequency_cm-1": 237, "symmetry": "Bu (⊥ b)", "relative_intensity": 52, "raman_active": false, "kinetic_energy": "Ta 55%, O 33%", "motion": "bends TaO₆ groups"}, {"frequency_cm-1": 245, "symmetry": "Bu (⊥ b)", "relative_intensity": 42, "raman_active": false, "kinetic_energy": "O 65%, Ta 30%", "motion": "bends TaO₆ groups"}, {"frequency_cm-1": 355, "symmetry": "Bg", "relative_intensity": null, "raman_active": true, "kinetic_energy": "O 99%", "motion": "bends TaO₆ groups"}, {"frequency_cm-1": 360, "symmetry": "Ag", "relative_intensity": null, "raman_active": true, "kinetic_energy": "O 100%", "motion": "bends TaO₆ groups"}, {"frequency_cm-1": 377, "symmetry": "Ag", "relative_intensity": null, "raman_active": true, "kinetic_energy": "O 100%", "motion": "bends TaO₆ groups"}, {"frequency_cm-1": 383, "symmetry": "Au (∥ b)", "relative_intensity": 74, "raman_active": false, "kinetic_energy": "O 99%", "motion": "stretches Ta–O antisymmetrically"}, {"frequency_cm-1": 392, "symmetry": "Bu (⊥ b)", "relative_intensity": 60, "raman_active": false, "kinetic_energy": "O 99%", "motion": "stretches Ta–O antisymmetrically"}, {"frequency_cm-1": 405, "symmetry": "Bu (⊥ b)", "relative_intensity": 56, "raman_active": false, "kinetic_energy": "O 99%", "motion": "stretches Ta–O antisymmetrically"}, {"frequency_cm-1": 545, "symmetry": "Ag", "relative_intensity": null, "raman_active": true, "kinetic_energy": "O 100%", "motion": "stretches Ta–O antisymmetrically"}, {"frequency_cm-1": 546, "symmetry": "Bg", "relative_intensity": null, "raman_active": true, "kinetic_energy": "O 100%", "motion": "stretches Ta–O antisymmetrically"}, {"frequency_cm-1": 774, "symmetry": "Ag", "relative_intensity": null, "raman_active": true, "kinetic_energy": "O 100%", "motion": "stretches Ta–O symmetrically"}]}, "ground_state": {"method": "r²SCAN", "program": "dft", "energy_above_hull_meV_per_atom": 10, "magnetic_order": "none"}, "notes_on_the_results": {"notes": ["The Born charges, as means over directions and each element's atoms, are 2.73 for Ba, 5.38 for Bi, 7.82 for Ta and −3.11 for O.", "The remaining notes are on the crystal's structure and ground state.", "Without spin–orbit coupling, a wide gap in r²SCAN of an oxide of Bi is typically within about 10% of the measured edge of absorption."]}, "run_times": {"this_property": ["r²SCAN DFPT Γ-point phonons, permittivity and Born charges with their ground state (10 atoms, 105 k-points, 105-point k-mesh for the density and further k-points of its own for the field's response): 30 s on 16 vCPUs (AMD EPYC).", "r²SCAN DFPT Γ-point phonons with their ground state (10 atoms, 7×7×7 k-mesh): 33 s on 16 vCPUs (AMD EPYC).", "Together these used 17 vCPU-minutes."]}}